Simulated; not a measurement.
{"formula": "Ag4Br5Cl2", "space_group": "P-1", "property": "orbital make-up of the electronic states", "method": {"name": "r²SCAN+rVV10, with Löwdin's projections of the states", "program": "our DFT code", "known_error": "In our tests on 61 crystals, our DFT code and VASP agreed within 0.05 eV on a centre and 1 point on a share nine times in ten, but another choice of orbitals often changes a share by 10 to 60% of itself, and typically moves a centre by 0.1 eV, or by 0.3 for an early metal's d and 0.7 for a metal's p."}, "notes": ["Our DFT code projects the states on free atoms' orbitals, made orthogonal by Löwdin's method, and our own script averages over energy, so counts and shares are approximate.", "A shell's centre is the mean energy of the middle 80% of its filled states, over all its element's atoms, and its marks are the means around their 10% and 90% points. Its count includes its share of the bonds, so a formally empty shell has one too.", "Energies are from the Fermi level, and states are counted down to −12 eV, or −17 for Br 4p and Cl 3p. A shell may have gaps between its marks, so its centre is a mean and needn't be a level. Weight in a distant band can pull a mark far out, and the centre too.", "Densities of states are of both spins, and are converged to about 5%, except beside narrow peaks and in dips. Those at the Fermi level are averaged over about 0.1 eV, so beside a steep edge they take in its tail.", "The rest of the states lies in shells that aren't named, such as most elements' outer s, or in no orbital, as between the atoms. Most metals' empty p shells aren't projected on, so their neighbours' counts and shares take in part of that weight.", "These states are calculated without spin–orbit coupling, which would split Br 4p."], "caution": "The crystal's structure or ground state is in some doubt; see the notes after the results.", "structure": {"cell": {"a": 4.26, "b": 8.1, "c": 9.197, "alpha": 76.96, "beta": 94.95, "gamma": 76.17}, "sites": [["Ag", "2i", -0.0133, 0.3263, 0.3736], ["Ag", "2i", 0.3879, 0.9936, 0.7927], ["Br", "1a", 0, 0, 0], ["Br", "2i", 0.2122, 0.334, 0.6562], ["Br", "2i", 0.523, 0.6493, 0.8285], ["Cl", "2i", 0.203, 0.0069, 0.3772]], "relaxed_in": "r²SCAN+rVV10", "starting_structure": "a calculated one from the Alexandria database"}, "values": {"filled_shells": {"Ag 4d": {"electrons_per_atom": 9.7, "centre_eV": -3.23, "lower_mark_eV": -4.6, "upper_mark_eV": -1.4}, "Br 4p": {"electrons_per_atom": 5.4, "centre_eV": -2.29, "lower_mark_eV": -4.6, "upper_mark_eV": -0.6}, "Cl 3p": {"electrons_per_atom": 5.5, "centre_eV": -2.98, "lower_mark_eV": -5.2, "upper_mark_eV": -0.7}}, "states_at_the_fermi_level_per_eV_per_atom": 0.46, "mean_states_per_eV_per_atom_in_ranges_from_the_fermi_level": {"−1.5 to 0 eV": 1.01, "−0.3 to 0 eV": 0.48, "0 to 0.3 eV": 0.52, "0 to 1.5 eV": 0.18}, "shares_at_the_fermi_level_percent": {"Br 4p": 49, "Ag 4d": 30, "Cl 3p": 18, "the rest": 2}, "states_at_the_fermi_level_per_eV_per_atom_of_its_element": {"Ag 4d": 0.38, "Br 4p": 0.5, "Cl 3p": 0.46}}, "ground_state": {"method": "r²SCAN+rVV10", "program": "our DFT code", "energy_above_hull_meV_per_atom": 75, "magnetic_order": "none"}, "notes_on_the_results": {"notes": ["Within 1.5 eV of the Fermi level the density of states, per eV and atom and averaged over about 0.1 eV, is highest (1.37) at −1.30 eV. Within 1.5 eV of the Fermi level it is lowest (0.000) at the upper end of that range.", "The remaining notes are on the crystal's structure and ground state.", "The crystal's relaxation moved far from the starting structure.", "By the formula's charges, there are holes on its Ag or its anions, which r²SCAN+rVV10 may spread too far. So the real crystal may have moments or a gap, as most other salts with such holes do in our calculations."]}, "run_times": {"this_property": ["Our DFT code, r²SCAN+rVV10 single point with density of states (11 atoms, 180 k-points, 1,152-point k-mesh for the density of states): 73 s on 16 vCPUs (Intel Xeon)."]}}